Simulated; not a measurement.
{"material": "amorphous Al₅₆Ca₂₃La₂₁ oxide", "family": "silicate glasses and oxynitrides", "design": {"base": "Al", "second": "La", "second_percent": 21, "third": "Ca", "third_percent": 23, "fourth": null, "fourth_percent": 0, "nitrogen": 0}, "nominal_atomic_percent": {"Al": 23.48, "Ca": 9.64, "La": 8.81, "O": 58.07}, "method": "One cell of this glass, which learned potentials quenched from the melt and DFT then relaxed. One cell's values scatter about the glass's. Springs kept the hot anions from pairing. So fast a quench leaves more disorder than a real glass has, and the composition may really crystallise or unmix. VASP then calculated the cells in r²SCAN+rVV10 at one k-point, without spin. A cell counts as relaxed if no force is over 0.15 eV/Å. A learned potential proposes how the ions follow a strain or a field, and directions in which it slides are pinned. That can leave one cell's modulus a fifth too high. The moduli are Voigt's averages, an upper bound. Neighbours are counted within 1.32 times the cation's usual distance to its three nearest anions, and their means are over the cations. The mean bond length averages each kind of bond's median. The formation energy is from the elements' crystals and molecules, whose runs had their own cutoff and k-meshes, with no correction. The electrons' responses are plain r²SCAN's. The spectrum is of independent electrons on a finer mesh, with the empty bands raised by HSE06's shift. Tauc's line is fitted where α is 30,000 to 200,000 per cm, and no gap is given where it ends well below the cells' lowest transitions. The index is at 633 nm, from ε∞ in a finite field, with that spectrum's dispersion.", "check_against_measurements": {"summary": "Against measurements on dense films and bulk glasses of oxides and oxynitrides, this method's mean error, and its root-mean-square error in a change, were: density 1% low and 5% (45 cases); Young's modulus 18% low and 21% (29 cases); index 1% high and 3% (34 cases); dielectric constant κ 3% low and 37% (76 cases); Tauc gap 13% low and 23% (31 cases, and 1 with no value). Over amorphous materials of all sorts, they were 1% high and 2% for 50 bond lengths, and 1% high and 13% for 53 coordination numbers. No formation energy or thermal conductivity was compared.", "properties": {"density": {"bar": "met", "least_change_taken_as_resolved": "12%"}, "Young's modulus": {"bar": "missed, with an error in a change of 21% (23% among films), against a bar of 11% and 64% for predicting no change", "least_change_taken_as_resolved": "26%"}, "refractive index": {"bar": "missed, with an error in a change of 4.1% among films, against a bar of 3.5% and 19% for predicting no change", "least_change_taken_as_resolved": "7%"}, "dielectric constant κ": {"bar": "missed, with an error in a change of 37% (45% among films), against a bar of 15% and 90% for predicting no change", "least_change_taken_as_resolved": "45%"}, "Tauc gap": {"bar": "missed, with an error in a change of 23%, against a bar of 9% and 39% for predicting no change", "least_change_taken_as_resolved": "26%"}, "mean bond length": {"bar": "missed, with an error in a change of 2.7% among films, against a bar of 2% and 22% for predicting no change", "least_change_taken_as_resolved": "4%"}, "mean coordination number": {"bar": "missed, with an error in a change of 13% (15% among films), against a bar of 10% and 69% for predicting no change", "least_change_taken_as_resolved": "17%"}}}, "atoms_in_the_cell": {"Al": 23, "Ca": 9, "La": 9, "O": 57}, "density_g_per_cm3": 3.914, "youngs_modulus_gpa": 90.912, "mean_coordination": 5.122, "mean_bond_length_angstrom": 2.149, "formation_energy_ev_per_atom": -3.391, "static_dielectric_constant": 13.372, "refractive_index": 1.784, "tauc_gap_ev": 5.883, "bulk_modulus_gpa": 86.902, "shear_modulus_gpa": 34.29, "electronic_dielectric_constant": 3.116, "hse06_gap_between_levels_at_gamma_ev": 5.027, "failures": [], "structure_from_the_learned_potential": {"cubic_cell_side_angstrom": 11.029, "positions_angstrom": {"Al": [[9.678, 1.101, 4.073], [5.82, 3.689, 2.571], [10.19, 9.484, 5.123], [2.071, 9.882, 8.357], [8.818, 7.33, 10.265], [10.231, 1.498, 0.697], [1.889, 4.402, 4.985], [4.906, 5.699, 4.701], [5.351, 0.397, 0.644], [4.118, 8.63, 10.926], [1.646, 3.48, 10.9], [2.006, 7.366, 9.277], [1.824, 4.313, 8.031], [7.399, 2.495, 0.298], [8.101, 7.579, 4.102], [6.826, 9.327, 9.889], [3.196, 1.963, 3.364], [3.187, 1.325, 9.431], [5.388, 8.645, 4.619], [3.611, 10.0, 2.615], [7.667, 1.293, 8.486], [0.336, 6.031, 0.451], [7.627, 10.774, 5.883]], "Ca": [[0.004, 3.486, 2.787], [1.439, 10.819, 0.792], [5.129, 10.055, 7.664], [6.034, 1.036, 3.757], [10.95, 2.106, 6.804], [2.658, 7.463, 5.996], [4.806, 3.761, 10.356], [8.535, 10.23, 1.784], [10.757, 6.874, 3.513]], "La": [[3.127, 6.133, 1.839], [8.261, 4.408, 5.015], [9.288, 4.001, 9.293], [6.948, 6.428, 1.334], [2.229, 10.926, 5.429], [10.036, 10.178, 8.725], [4.839, 2.845, 6.786], [6.496, 6.219, 7.746], [10.364, 6.576, 7.031]], "O": [[7.045, 3.054, 3.598], [9.344, 8.796, 3.678], [0.883, 8.558, 8.584], [7.768, 5.916, 10.114], [2.15, 10.995, 9.755], [4.034, 1.012, 7.961], [5.923, 4.678, 5.655], [3.002, 4.286, 0.616], [7.023, 2.531, 9.577], [0.785, 5.585, 2.093], [5.02, 7.224, 5.603], [7.832, 8.586, 0.101], [6.567, 8.089, 3.427], [9.959, 1.184, 2.381], [3.129, 5.612, 4.562], [9.936, 2.663, 4.785], [4.29, 1.499, 10.794], [3.324, 8.533, 9.37], [3.961, 1.45, 4.898], [0.304, 4.56, 10.543], [2.51, 0.36, 2.847], [9.387, 1.645, 8.331], [6.483, 3.895, 0.938], [4.839, 7.147, 0.537], [0.092, 4.159, 7.817], [9.319, 7.837, 8.708], [8.534, 6.108, 3.168], [8.452, 4.893, 7.339], [2.413, 3.64, 6.504], [1.749, 6.883, 10.915], [9.932, 6.963, 0.504], [0.337, 5.245, 4.979], [7.589, 10.699, 9.137], [9.06, 9.912, 6.437], [10.225, 10.893, 0.079], [0.417, 8.256, 5.417], [8.426, 6.961, 5.692], [6.955, 1.097, 6.869], [0.952, 0.045, 7.416], [0.859, 2.144, 0.704], [2.373, 3.015, 9.293], [5.127, 10.696, 2.232], [3.013, 9.142, 1.219], [4.958, 4.55, 8.32], [5.339, 9.932, 10.667], [6.106, 9.937, 5.549], [5.315, 5.363, 2.976], [10.916, 0.02, 4.736], [3.081, 9.46, 6.93], [1.928, 3.101, 3.775], [9.114, 2.776, 0.357], [6.995, 0.947, 0.98], [8.123, 0.323, 4.286], [3.722, 9.066, 4.088], [6.227, 8.322, 8.625], [2.043, 6.093, 8.043], [4.567, 2.522, 2.496]]}}, "structure_relaxed_by_dft": {"cubic_cell_side_angstrom": 11.007, "positions_angstrom": {"Al": [[9.671, 1.092, 4.06], [5.812, 3.688, 2.564], [10.174, 9.466, 5.115], [2.087, 9.855, 8.353], [8.801, 7.318, 10.249], [10.203, 1.489, 0.683], [1.876, 4.387, 4.968], [4.897, 5.681, 4.694], [5.331, 0.4, 0.648], [4.101, 8.615, 10.904], [1.64, 3.476, 10.883], [2.003, 7.347, 9.254], [1.833, 4.296, 8.01], [7.38, 2.501, 0.306], [8.091, 7.565, 4.088], [6.805, 9.312, 9.871], [3.183, 1.964, 3.341], [3.16, 1.319, 9.421], [5.378, 8.632, 4.608], [3.599, 9.975, 2.615], [7.654, 1.297, 8.473], [0.329, 6.027, 0.468], [7.611, 10.762, 5.876]], "Ca": [[10.992, 3.469, 2.749], [1.412, 10.784, 0.813], [5.117, 10.029, 7.655], [6.031, 1.042, 3.744], [10.938, 2.114, 6.798], [2.649, 7.454, 5.98], [4.799, 3.766, 10.324], [8.506, 10.208, 1.784], [10.743, 6.864, 3.522]], "La": [[3.123, 6.114, 1.844], [8.276, 4.392, 4.989], [9.256, 4.002, 9.275], [6.935, 6.416, 1.323], [2.235, 10.92, 5.437], [10.033, 10.161, 8.71], [4.835, 2.824, 6.773], [6.494, 6.211, 7.712], [10.373, 6.562, 7.016]], "O": [[7.054, 3.047, 3.572], [9.336, 8.783, 3.663], [0.887, 8.526, 8.535], [7.753, 5.9, 10.08], [2.131, 10.962, 9.761], [3.994, 0.996, 7.943], [5.919, 4.651, 5.632], [2.998, 4.278, 0.613], [7.011, 2.535, 9.562], [0.79, 5.575, 2.105], [5.024, 7.207, 5.591], [7.812, 8.57, 0.1], [6.56, 8.083, 3.414], [9.947, 1.159, 2.368], [3.123, 5.596, 4.558], [9.933, 2.657, 4.769], [4.276, 1.503, 10.774], [3.304, 8.534, 9.346], [3.956, 1.462, 4.88], [0.292, 4.552, 10.546], [2.5, 0.359, 2.84], [9.376, 1.649, 8.327], [6.469, 3.905, 0.932], [4.826, 7.129, 0.524], [0.095, 4.158, 7.817], [9.316, 7.809, 8.696], [8.518, 6.087, 3.163], [8.434, 4.863, 7.311], [2.392, 3.603, 6.481], [1.733, 6.88, 10.895], [9.892, 6.942, 0.528], [0.332, 5.247, 4.996], [7.567, 10.677, 9.106], [9.044, 9.905, 6.428], [10.183, 10.86, 0.064], [0.421, 8.239, 5.409], [8.431, 6.959, 5.677], [6.947, 1.123, 6.849], [0.957, 0.046, 7.416], [0.858, 2.131, 0.7], [2.359, 3.008, 9.276], [5.117, 10.669, 2.236], [2.998, 9.116, 1.223], [4.936, 4.543, 8.288], [5.32, 9.917, 10.647], [6.089, 9.927, 5.542], [5.307, 5.357, 2.973], [10.91, 0.018, 4.728], [3.085, 9.436, 6.912], [1.913, 3.102, 3.745], [9.096, 2.785, 0.377], [6.978, 0.95, 0.98], [8.113, 0.319, 4.277], [3.704, 9.03, 4.083], [6.205, 8.3, 8.613], [2.048, 6.073, 8.022], [4.564, 2.516, 2.484]]}}, "run_times": ["melt and quench on the learned potential PET-MAD-S 1.6 (with VASP's single points, to correct its pressure), 6 runs (98 to 100 atoms): 5,790 to 6,919 s each on 4 vCPUs (AMD EPYC).", "r²SCAN+rVV10 relaxation in VASP, 6 runs (98 to 100 atoms): 351 to 1,013 s each on 16 vCPUs (AMD EPYC, Intel Xeon).", "r²SCAN response to a field in VASP, 4 runs (98 to 100 atoms): 1,878 to 2,423 s each on 16 vCPUs (AMD EPYC, Intel Xeon).", "r²SCAN+rVV10 force constants in VASP, 4 runs (98 to 100 atoms): 432 to 1,011 s each on 16 vCPUs (AMD EPYC).", "r²SCAN+rVV10 elastic constants in VASP, 6 runs (98 to 100 atoms): 1,017 to 1,258 s each on 16 vCPUs (AMD EPYC, Intel Xeon).", "HSE06 levels in VASP, 4 runs (98 to 100 atoms): 153 to 319 s each on 16 vCPUs (Intel Xeon).", "r²SCAN optical spectrum in VASP, 4 runs (98 to 100 atoms): 769 to 1,324 s each on 16 vCPUs (AMD EPYC)."]}